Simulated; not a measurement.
{"formula": "MgAlSi", "space_group": "Pnma", "property": "electron–phonon coupling and superconductivity", "method": {"name": "Harmonic phonons and their coupling to the electrons by linear response in r²SCAN, without spin–orbit coupling, and then the isotropic Eliashberg equations, with an assumed μ* of 0.13, the conventional value (arXiv:cond-mat/9604124), which we take at the phonons' root mean square energy", "program": "dft", "known_error": "In our tests on 39 superconductors it gave 0.3 to 5.5 times the measured transition temperature, and typically 1.3 times, on 20 its λ was typically 1.5 times the value inferred from experiment, and a few metals that hardly superconduct, or don't, got transitions of up to 12 K."}, "notes": ["The mesh of phonons stands for a supercell 11 Å wide. The electrons' smearing of 0.4 eV, with which the phonons were calculated, can hide a weak charge-density wave. For the sums over the Fermi surface, the phonons and their coupling were interpolated onto a much denser mesh.", "With an eighth of the points on the mesh for the Fermi surface, λ comes out within 1%, and the transition within 0.1 K. The full mesh's density of states is within 3% of the converged one. The phonons' own mesh wasn't refined. At q = (0, 0, 0.5), q = (0, 0.5, 0.5), q = (0.5, 0, 0.5) and q = (0.5, 0.5, 0.5) in the reciprocal axes of the cell that is given, where a distortion would double the primitive cell, the phonons are merely interpolated, so an instability there could be missed.", "A transition temperature of zero means that none was found down to 0.1 K.", "Our own script gets the gap at 0 K, which is Δ and not 2Δ, from the isotropic transition by Mitrović's fit, the coherence length from that gap, and the penetration depth from λ and the plasma energy, as means over directions for a crystal without defects."], "caution": "Some of these results are doubtful; see the notes after them.", "values": {"electron_phonon_coupling_lambda": 0.37, "lambda_by_the_element_that_moves": {"Mg": 0.11, "Al": 0.13, "Si": 0.13}, "three_lowest_branches_share_of_lambda_percent": 19, "most_strongly_coupled_share_of_the_zone_that_gives_half_of_lambda_percent": 43, "superconducting_temperature_K": 0.2, "superconducting_temperature_at_other_mu_star_K": {"0.10": 0.57, "0.16": 0}, "superconducting_temperature_anisotropic_K": 0.21, "superconducting_temperature_by_mcmillans_formula_K": 0.24, "superconducting_temperature_by_allen_and_dynes_formula_K": 0.24, "superconducting_gap_meV": 0.03, "london_penetration_depth_nm": 40, "coherence_length_nm": 4800, "sommerfeld_coefficient_with_phonon_enhancement_mJ_per_K2_per_mol_of_formula_units": 2.4, "states_of_both_spins_at_fermi_level_per_eV_per_atom": 0.25, "plasma_energy_eV": 5.7, "root_mean_square_fermi_speed_1e6_m_per_s": 0.93, "coupling_weighted_logarithmic_mean_phonon_energy_meV": 22, "coupling_weighted_root_mean_square_phonon_energy_meV": 27, "lambda_times_mean_square_phonon_energy_meV2": 280, "phonon_energy_below_which_half_of_lambda_lies_meV": 24, "highest_phonon_energy_meV": 45}, "structure": {"cell": {"a": 6.566, "b": 3.998, "c": 8.003}, "sites": [["Mg", "4c", 0.038, 0.25, 0.1743], ["Al", "4c", 0.1392, 0.25, 0.5674], ["Si", "4c", 0.2586, 0.25, 0.8783]], "relaxed_in": "r²SCAN", "starting_structure": "a calculated one from the Materials Project"}, "ground_state": {"method": "r²SCAN", "program": "dft", "energy_above_hull_meV_per_atom": 77, "magnetic_order": "none"}, "notes_on_the_results": {"notes": ["The anisotropic transition temperature is from equations that let the gap vary over the Fermi surface, and follow the density of states away from the Fermi level. At a quarter of that temperature, the middle 90% of the states at the Fermi level have gaps of 0.026 to 0.037 meV, a spread of 35% of their mean. With a transition under 1 K, that spread is unsure, and isn't among the values."]}, "run_times": {"this_property": ["r²SCAN single point, 2 runs (12 atoms): 4 s (54 k-points) and 9 s (420 k-points) on 4 vCPUs (AMD EPYC).", "r²SCAN relaxation (12 atoms, 200 k-points, 3 steps): 8 s on 16 vCPUs (AMD EPYC).", "r²SCAN DFPT electron–phonon coupling with its ground state, Boltzmann resistivity and Eliashberg equations (12 atoms, 216 k-points, 8-point q-mesh, 4,096-point fine k- and q-mesh): 52 min on 60 vCPUs (Intel Xeon).", "Together these used 52 vCPU-hours."]}}